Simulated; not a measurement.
{"formula": "RuAl2", "space_group": "Fddd", "property": "self-trapping of a carrier as a small polaron", "of": {"carrier": "electron"}, "method": {"name": "r²SCAN supercell at one k-point, searched from several distortions in PBEsol, with the carrier's self-interaction avoided by taking its energy from an orbital of the distorted, neutral cell and its forces from a run with a twentieth of it", "program": "VASP 6.6.1, with our DFT code for the permittivities", "known_error": "In 34 cases in oxides and halides, of which only three were free holes, it agreed with measurement on whether a carrier traps itself."}, "notes": ["A starting distortion around a single atom was calculated for Ru, and for no other element.", "The remaining notes are on the crystal's structure and ground state.", "In an intermetallic compound, boride, carbide or silicide of a transition metal, the gap in r²SCAN can be too wide as well as too narrow."], "values": {"trapping_energy_eV": 0.0}, "structure": {"origin_choice": 2, "cell": {"a": 4.707, "b": 7.979, "c": 8.783}, "sites": [["Ru", "8a", 0.125, 0.125, 0.125], ["Al", "16f", 0.125, 0.454, 0.125]], "relaxed_in": "r²SCAN", "starting_structure": "a calculated one from the Materials Project"}, "ground_state": {"method": "r²SCAN", "program": "our DFT code", "energy_above_hull_meV_per_atom": 0, "magnetic_order": "none"}, "notes_on_the_results": {"notes": ["The supercell has 72 atoms, and its images lie 9.9 Å apart. In that cell, at one mean-value k-point, away from Γ, VASP relaxed two starting distortions with PBEsol, in which none bound the electron, and then the likeliest of them with r²SCAN. In r²SCAN, at that k-point, the undistorted cell's lowest empty orbital is 95% on Ru, counting only what lies within spheres about the atoms, which would miss much of it if it is s-like.", "No self-trapped electron was found. From the likeliest starting structure it spread too far to count as localised in both functionals, even when the forces that it exerts on the atoms were artificially increased. So the trapping energy is given as 0. A large polaron, wider than the cell, isn't ruled out."]}, "run_times": {"this_property": ["Our DFT code, r²SCAN single point (6 atoms, 5×5×5 k-mesh): 5 s on 4 vCPUs (AMD EPYC).", "Our DFT code, r²SCAN DFPT Γ-point phonons, permittivity and Born charges with their ground state (6 atoms, 256 k-points, further k-points of its own for the field's response): 17 s on 16 vCPUs (AMD EPYC)."]}}